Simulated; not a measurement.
{"formula": "Cs2MnI6", "space_group": "Fm-3m", "property": "band gap", "method": {"name": "HSE06, without phonons or spin–orbit coupling", "program": "dft", "known_error": "In our tests HSE06 and r²SCAN disagreed on which magnets are half-metals, as on Co₂MnSi and Co₂FeSi, and we have no test of one spin's gap against measurement."}, "notes": ["HSE06 exaggerates a metal's splitting of the spins, and can make a half-metal of one that really has no such gap, or no moments.", "The calculation keeps the crystal's symmetry, so it could miss a gap that needs orbitals or charges to order, or atoms to pair.", "The remaining notes are on the crystal's structure and ground state.", "r²SCAN+U+rVV10 can choose the wrong magnetic order, or give one to a crystal that really has none."], "caution": "The crystal's structure or ground state is in some doubt; see the notes after the results.", "values": {"band_gap_eV": 0.0, "gap_of_one_spin_eV": 3.3, "sizes_of_the_largest_moments_within_atomic_spheres_μB": {"Mn": 4.1, "I": 0.14}}, "structure": {"cell": {"a": 11.323}, "sites": [["Cs", "8c", 0.25, 0.25, 0.25], ["Mn", "4a", 0, 0, 0], ["I", "24e", 0.245, 0, 0]], "relaxed_in": "r²SCAN+U+rVV10 (U = 1.7 eV on Mn)", "starting_structure": "a calculated one from the Alexandria database"}, "ground_state": {"method": "r²SCAN+U+rVV10", "program": "dft", "energy_above_hull_meV_per_atom": 72, "band_gap_eV": 0.0, "band_gap_with_spin_orbit_eV": 0.0, "magnetic_order": "ferromagnetic", "kind_of_order_is_decided_in_this_method": false}, "notes_on_the_results": {"notes": ["It is a half-metal in HSE06: the minority spin has a gap of 3.30 eV, with the Fermi level about 0.1 eV above the gap's lower edge.", "In r²SCAN+U+rVV10 it isn't a half-metal.", "The remaining notes are on the crystal's structure and ground state.", "The magnetic order is undecided, since the orders that were compared may have ended in different structures or states.", "The crystal comes out as a metal with its U, which suits insulators: a U favours moments, and an order of charges or orbitals that would open a gap can be missed."]}, "run_times": {"this_property": ["HSE06 single point with band energies (9 atoms, 4×4×4 k-mesh, bands at 2 k-points, spin-polarised): 91 s on 16 vCPUs (Intel Xeon).", "HSE06 single point with band energies (9 atoms, 4×4×4 k-mesh, bands at 2 k-points, spin-polarised): 44 s on 32 vCPUs (Intel Xeon).", "PBEsol+U single point, 2 runs (9 atoms, 2×2×2 k-mesh, spin-polarised): 5 to 6 s each on 4 vCPUs (Intel Xeon).", "PBEsol+U search for the lowest filling of the orbitals (9 atoms, 2×2×2 k-mesh, spin-polarised, light settings): 6 s on 4 vCPUs (Intel Xeon).", "Together these used 49 vCPU-minutes."]}}